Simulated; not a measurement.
{"formula": "SrPtIn2", "space_group": "Cmcm", "property": "Bader charges", "method": {"name": "r²SCAN, with Bader's analysis of the density", "program": "our DFT code", "known_error": "In our tests on over 100 crystals, our DFT code's and VASP's mean charges of an element differed by 0.01 e in the median, and by about 0.3 e at most, in perchlorates, where our DFT code's match a calculation with all the electrons."}, "notes": ["A Bader charge is not an oxidation state: in a salt it's usually smaller, and in an alloy it also counts how the atoms share the space.", "Our own script averages the atoms' charges, and gives any maximum of the density on a bond between two like atoms of a non-metal or metalloid to those atoms.", "Electrons between the atoms, as in an electride, count as an atom's unless the density has a maximum there.", "The values leave out spin–orbit coupling."], "structure": {"cell": {"a": 4.492, "b": 11.007, "c": 7.953}, "sites": [["Sr", "4c", 0, 0.0606, 0.25], ["Pt", "4c", 0, 0.7796, 0.25], ["In", "8f", 0, 0.3469, 0.0542]], "relaxed_in": "r²SCAN", "starting_structure": "a calculated one from the Materials Project"}, "values": {"mean_charges_e": {"Sr": 1.37, "Pt": -1.52, "In": 0.07}, "mean_basin_volumes_Å3": {"Sr": 19.5, "Pt": 28.1, "In": 25.4}}, "ground_state": {"method": "r²SCAN", "program": "our DFT code", "energy_above_hull_meV_per_atom": 0, "magnetic_order": "none"}, "run_times": {"this_property": ["Our DFT code, r²SCAN single point with Bader charges (8 atoms, 480 k-points): 14 s on 4 vCPUs (AMD EPYC)."]}}